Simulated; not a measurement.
{"formula": "K2Ag3Cl8", "space_group": "P4/mmm", "property": "relaxed structure and formation energy", "method": {"name": "r²SCAN+rVV10", "program": "dft"}, "notes": ["The hull is built from a list of measured and predicted phases of these elements, in the same method. Most of those were relaxed by a learned potential and then loosely by DFT, which in a few left the potential's cell as it was.", "In our tests the cohesive energies of 22 transition metals missed by 0.4 eV per atom on average, and a compound carries its elements' errors in proportion.", "The states at the Fermi level are averaged over about 0.1 eV.", "A label such as Ag1 counts that element's sites, in the structure's order.", "The formation energy is relative to bcc K, fcc Ag and Cl₂ molecules.", "Our list of phases has no other structure of this formula, so none was compared."], "caution": "Some of these results are doubtful; see the notes after them.", "values": {"formation_energy_eV_per_atom": -1.103, "energy_above_hull_meV_per_atom": 49, "cohesive_energy_eV_per_atom": 2.78, "band_gap_eV": 0.0, "states_at_fermi_level_per_eV_per_atom": 0.21, "unenhanced_sommerfeld_coefficient_mJ_per_K2_per_mol_of_atoms": 0.49, "density_g_per_cm3": 3.45, "volume_Å3_per_atom": 25.34, "magnetic_order": "none", "dimensions_of_bonding": 3, "is_polar": false, "nearest_neighbours_Å": {"Ag–Cl": 2.43, "K–Cl": 3.37}, "neighbours": {"K": "12 Cl (4 at 3.37, 4 at 3.50 and 4 at 3.63 Å) [KCl₁₂ cuboctahedron]", "Ag1": "6 Cl (2 at 2.43 and 4 at 2.47 Å) [AgCl₆ octahedron]", "Ag2": "5 Cl (4 at 2.48 and 1 at 2.74 Å) and 1 Ag at 3.18 Å [AgCl₅ square pyramid]", "Cl1": "2 Ag at 2.47 Å (180° apart) and 4 K at 3.63 Å", "Cl2": "2 Ag at 2.43 and 2.74 Å (180° apart) and 4 K at 3.50 Å", "Cl3": "2 Ag at 2.48 Å (171° apart) and 2 K at 3.37 Å"}, "lowest_mixture_of_other_formulas": [{"formula": "KAgCl3", "space_group": "Pnma", "share_of_atoms": 0.769, "formation_energy_eV_per_atom": -1.326, "structure_is_from": "Alexandria"}, {"formula": "Ag3Cl5", "space_group": "C2/m", "share_of_atoms": 0.205, "formation_energy_eV_per_atom": -0.621, "structure_is_by_analogy": true}, {"formula": "Cl2", "space_group": "Cmce", "share_of_atoms": 0.026, "formation_energy_eV_per_atom": -0.207, "structure_is_from": "the Materials Project"}], "energy_above_that_mixture_meV_per_atom": 49}, "structure": {"cell": {"a": 4.937, "c": 13.515}, "sites": [["K", "2g", 0, 0, 0.1974], ["Ag", "1c", 0.5, 0.5, 0], ["Ag", "2h", 0.5, 0.5, 0.3822], ["Cl", "2f", 0, 0.5, 0], ["Cl", "2h", 0.5, 0.5, 0.1796], ["Cl", "4i", 0, 0.5, 0.3676]], "relaxed_in": "r²SCAN+rVV10", "before_relaxation": {"source": "a calculated one from the Alexandria database", "space_group": "P4/mmm", "cell": {"a": 5.04, "c": 14.816}, "sites": [["K", "2g", 0, 0, 0.1965], ["Ag", "1c", 0.5, 0.5, 0], ["Ag", "2h", 0.5, 0.5, 0.3504], ["Cl", "2f", 0, 0.5, 0], ["Cl", "2h", 0.5, 0.5, 0.1656], ["Cl", "4i", 0, 0.5, 0.347]]}}, "notes_on_the_results": {"notes": ["DFT reaches this structure both by itself and after a learned potential has taken the relaxation's first steps. No distortion of lower symmetry was looked for, except any that an order of spins or orbitals brings, so the crystal may be unstable against one.", "The crystal's relaxation moved far from the starting structure.", "Through its 6 Cl, Ag1 shares corners with 6 Ag (Ag–Cl–Ag 180°). Through its 5 Cl, Ag2 shares corners with 5 Ag (Ag–Cl–Ag 171 to 180°). That count leaves out K.", "The crystal's strongest bonds, judged by their lengths, formed layers before its relaxation, and now form a three-dimensional network. A bond that joins them, Ag–Ag, has shortened from 4.43 to 3.18 Å.", "No lower state came from starting with parallel or opposed spins.", "By the formula's charges, there are holes on its Ag or its anions, which r²SCAN+rVV10 may spread too far. So the real crystal may have moments or a gap, as most other salts with such holes do in our calculations."], "on_the_method": {"known_error": "On compounds with a large volume per atom in our tests, it missed measured formation enthalpies by 0.06 eV per atom and volumes by 1.7% on average. Its competing phases and elements may have used any of our builds. Put on one zero, their energies agreed within 0.13 meV per atom in nine of ten, but about one magnetic run in fifty ended in another state."}}, "run_times": {"relaxation_and_ground_state": ["The learned potential PET-MAD, first guess at the structure, which DFT may not use (13 atoms): 9 s on 4 vCPUs (AMD EPYC).", "r²SCAN+rVV10 single point, 7 runs (13 atoms): from 9 s (72 k-points, light settings) to 22 s (72 k-points, spin-polarised, light settings) on 4 vCPUs (Intel Xeon), summing to 2.0 min.", "r²SCAN+rVV10 single point, 4 runs: from 8 s to 13 s (both of those: 26 atoms, 36 k-points, spin-polarised, light settings) on 16 vCPUs (Intel Xeon), summing to 43 s.", "r²SCAN+rVV10 relaxation, 2 runs (13 atoms): 7 s (50 k-points, 3 steps) and 17 s (128 k-points, 9 steps) on 16 vCPUs (Intel Xeon).", "r²SCAN+rVV10 relaxation (13 atoms, 36 k-points, 8 steps): 17 s on 4 vCPUs (Intel Xeon).", "r²SCAN+rVV10 single point with band energies (13 atoms, 128 k-points, bands at 118 k-points): 13 s on 16 vCPUs (Intel Xeon).", "Together these used 31 vCPU-minutes."]}}